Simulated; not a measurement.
{"formula": "CsBiMnSe3", "space_group": "Cmcm", "property": "refractive index and optical absorption", "method": {"name": "r²SCAN+rVV10 by independent particles, moved to HSE06's gap, without excitons, local fields, phonons or spin–orbit coupling", "program": "dft", "known_error": "We have no test on magnets, and in our tests on 54 other crystals with direct gaps over 1.2 eV, it missed the refractive index measured below the gap by 3% on average."}, "notes": ["In a magnet one shift for all transitions is crude, and those within an ion's own shell, which colour many such crystals, are missing. If p, d or f levels of Bi form a band edge, spin–orbit coupling mixes them, which can brighten a weak or forbidden transition, though not one that parity forbids, and can shrink the spread between polarisations.", "The onsets share the error of HSE06's gap. In our tests on 44 magnetic insulators of 3d metals, HSE06 missed the measured gap, mostly an edge of absorption, by 0.7 eV on average, and was usually too wide.", "The remaining notes are on the crystal's structure and ground state.", "Without spin–orbit coupling, the gap in r²SCAN+rVV10 of a compound of Pb, Bi or Po can be far wider than the real one, as it is in PbTe and Bi₂Te₃.", "With spin–orbit coupling a gap in r²SCAN+rVV10 is usually too narrow, so it needn't be nearer the real one than the gap without.", "r²SCAN+rVV10 can choose the wrong magnetic order, or give one to a crystal that really has none."], "caution": "Some of these results are doubtful; see the notes after them.", "structure": {"cell": {"a": 4.235, "b": 15.793, "c": 11.247}, "sites": [["Cs", "4c", 0, 0.2607, 0.25], ["Bi", "4a", 0, 0, 0], ["Mn", "4c", 0, 0.5404, 0.25], ["Se", "4c", 0, 0.9461, 0.25], ["Se", "8f", 0, 0.3767, 0.5589]], "relaxed_in": "r²SCAN+rVV10", "starting_structure": "a calculated one from the Open Quantum Materials Database"}, "values": {"refractive_index_at_long_wavelengths": 2.81, "electronic_permittivity": 7.95, "refractive_index_at_589_nm": 3.03, "refractive_index_at_589_nm_by_polarisation": {"along a": 3.26, "along b": 2.85, "along c": 2.97}, "birefringence_at_long_wavelengths": 0.49, "birefringence_at_589_nm": 0.403, "abbe_number": null, "onset_of_direct_absorption_at_1_per_μm_eV": 1.59, "onset_above_band_gap_eV": 0.11, "onset_of_direct_absorption_at_10_per_μm_eV": 2.81, "direct_absorption_at_589_nm_per_μm": 4.9, "efficiency_of_an_ideal_solar_cell_0.5_μm_thick_by_direct_absorption_percent": 28.3}, "ground_state": {"method": "r²SCAN+rVV10", "program": "dft", "energy_above_hull_meV_per_atom": 28, "magnetic_order": "antiferromagnetic"}, "notes_on_the_results": {"notes": ["Every transition is moved up by 0.31 eV, which makes the least direct gap 1.54 eV, as in HSE06. The band gap in HSE06 is 1.48 eV, and without phonons nothing is absorbed between the two.", "The transition across r²SCAN+rVV10's least direct gap is forbidden or nearly so: its Kane energy 2|p|²/m is under 0.01 eV. The first transition at that point whose mean Kane energy is 1 eV or more lies 0.05 eV higher.", "Some polarisation reaches 1 per μm at 1.56 eV, and at 2.24 eV all of them do, a spread of 0.68 eV. By axis, it is first reached at 2.24 eV along a, 2.23 eV along b and 1.56 eV along c.", "Up to 9 eV, the mean ε₂, smoothed by 0.1 eV, has peaks of 2.7 at 1.9 eV, 11 at 3.0 eV and 11 at 4.1 eV.", "Light of 589 nm lies above the direct gap, so the index there is the real part of a complex one, which we haven't tested and which can change fast with the wavelength. The mean index rises by 0.1450 from 656 to 486 nm, for an Abbe number of 14.0, which doesn't count, since the crystal absorbs at or near those wavelengths.", "The mean indices, the absorption, its onsets and the efficiency are from n and k averaged over the three principal polarisations, whose permittivities are the eigenvalues of the complex tensor. The electronic permittivity is the mean of those eigenvalues in the static limit, and so needn't be the mean index squared. At 589 nm the three polarisations have indices of 2.85, 2.97 and 3.26, and coefficients 4πk/λ of 0.64, 14 and 0.37 per μm. Where the polarisations differ much, a real film or powder can be far from their mean, depending on its grains' size and orientation.", "Sunlight (AM1.5G) offers 29.6 mA/cm² above the band gap of 1.48 eV, of which a film 500 nm thick on a mirror, with no reflection at its front, absorbs 26.0 by direct transitions. With only the radiative loss of a perfect absorber with that gap, a film's efficiency would be 28.3%.", "Spin–orbit coupling, which is left out, narrows the band gap by an estimated 0.41 eV, and may move the onsets by as much. The absorption at 589 nm could then be much stronger. A solar cell's efficiency could be far from this one.", "The remaining notes are on the crystal's structure and ground state.", "The ground state's band edges weren't searched for again with spin–orbit coupling, so its gap with that may be too wide."]}, "run_times": {"this_property": ["HSE06 single point with band energies (24 atoms, 12 k-points, bands at 7 k-points, spin-polarised): 70 s on 32 vCPUs (Intel Xeon).", "PBEsol+U single point (24 atoms, 4 k-points, spin-polarised): 19 s on 4 vCPUs (Intel Xeon).", "HSE06 single point (24 atoms, 12 k-points, spin-polarised): 50 s on 32 vCPUs (Intel Xeon).", "r²SCAN+rVV10 single point with independent-particle optics (24 atoms, 60 k-points, 325 bands, k·p interpolation between the k-points, spin-polarised): 5.2 min on 16 vCPUs (Intel Xeon).", "r²SCAN+rVV10 single point with independent-particle optics (24 atoms, 60 k-points, 1 k-point for the optics, 59 empty bands, spin-polarised): 3.2 min on 16 vCPUs (Intel Xeon).", "Together these used 3.3 vCPU-hours."]}}